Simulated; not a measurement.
{"formula": "MgHgSnS4", "space_group": "Imma", "property": "Mössbauer parameters", "of": {"nucleus": "119Sn"}, "method": {"name": "r²SCAN", "program": "dft", "known_error": "In our tests its isomer shifts missed 27 measured ones by 0.12 mm/s on average, and its splittings were typically a quarter off, and too large for tin(II)."}, "notes": ["The parameters are for atoms at rest. Velocities are for the γ ray of 23.87 keV. The splitting has the sign of eQVzz, for the excited level's tabulated quadrupole moment Q of −132 mb (Stone, IAEA, INDC(NDS)-0833, 2021).", "The isomer shift is against CaSnO₃ or SnO₂, from the density at the nucleus by a straight line that is fitted to the measured shifts of 27 sites. How well it ranks similar crystals hasn't been tested.", "Spin–orbit coupling is left out, which can move the gradients at and beside Hg and Sn. In our tests it moved some heavy elements' by next to nothing, and Bi's in Bi₂Se₃ by over half."], "caution": "The crystal's structure or ground state is in some doubt; see the notes after the results.", "values": {"sites": {"Sn": {"isomer_shift_mm_per_s": 1.15, "quadrupole_splitting_mm_per_s": 0.6, "Vzz_1e21_V_per_m2": -6.98, "asymmetry": 0.43, "Vzz_axis": "towards a neighbouring S"}}}, "structure": {"cell": {"a": 7.618, "b": 7.727, "c": 10.667}, "sites": [["Mg", "4c", 0.25, 0.25, 0.25], ["Hg", "4e", 0, 0.25, 0.6524], ["Sn", "4a", 0, 0, 0], ["S", "8h", 0, 0.0296, 0.236], ["S", "8i", 0.2312, 0.25, 0.0048]], "relaxed_in": "r²SCAN", "starting_structure": "a calculated one from the Alexandria database"}, "ground_state": {"method": "r²SCAN", "program": "dft", "energy_above_hull_meV_per_atom": 3, "magnetic_order": "none"}, "notes_on_the_results": {"notes": ["By Löwdin's projections, Sn's valence shell holds 1.18 s and 1.96 p electrons, of which the p orbital along the axis of Vzz holds 0.67 electrons, and the two across it 0.65 each on average. These counts move charge from anions to cations, so they compare only between sites with like neighbours, and to about 0.03 electron. In our tests an imbalance of under 0.2 electron followed the gradient poorly. In a few test crystals an s electron was worth about +3.6 mm/s of shift, and a p electron −0.4.", "The remaining notes are on the crystal's structure and ground state.", "Without spin–orbit coupling, a narrow gap in r²SCAN of a compound of Sb, Te, Hg or Tl can be too wide as well as too narrow."]}, "run_times": {"this_property": ["r²SCAN single point with electric field gradients (14 atoms, 5×5×5 k-mesh): 27 s on 4 vCPUs (Intel Xeon).", "r²SCAN single point (14 atoms, 5×5×5 k-mesh): 34 s on 4 vCPUs (Intel Xeon).", "Together these used 4.1 vCPU-minutes."]}}